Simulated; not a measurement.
{"formula": "NaBO2", "space_group": "R-3c", "property": "relaxed structure and ground state", "method": {"name": "vdW-DF2", "program": "VASP 6.6.1", "in_general": "The crystal is relaxed with density functional theory in VASP, a plane-wave PAW code, using vdW-DF2, a nonlocal van der Waals functional, with spin. DFT starts from a learned potential's guess (PET-MAD or PET-OMat) where that lies near the starting structure, and from the starting structure too where the guess goes far. A few collinear magnetic orders are tried wherever a moment survives, and the relaxation keeps the starting symmetry unless such an order lowers it. All this is at 0 K, for perfectly ordered crystals, without zero-point energy, spin–orbit coupling or a Hubbard U. VASP gives the energies, forces and stresses, and our own optimiser moves the atoms and the cell, with the stress corrected for the finite cutoff."}, "structure": {"cell": {"a": 12.004, "c": 6.51}, "sites": [["Na", "18e", 0.4345, 0, 0.25], ["B", "18e", 0.1216, 0, 0.25], ["O", "18e", 0.231, 0, 0.25], ["O", "18e", 0.8834, 0, 0.25]], "relaxed_in": "vdW-DF2", "starting_structure": "a calculated one from the Materials Project", "before_relaxation": {"space_group": "R-3c", "cell": {"a": 11.839, "c": 6.311}, "sites": [["Na", "18e", 0.4368, 0, 0.25], ["B", "18e", 0.1218, 0, 0.25], ["O", "18e", 0.2323, 0, 0.25], ["O", "18e", 0.8832, 0, 0.25]]}}, "values": {"volume_Å3_per_atom": 11.28, "density_g_per_cm3": 2.42, "formation_energy_eV_per_atom": -2.52, "band_gap_eV": 4.06, "least_direct_gap_eV": 4.06, "magnetic_order": "none"}, "notes_on_the_results": {"notes": ["Relaxed NaBO₂: space group R-3c, 24 atoms in the primitive cell, 11.28 Å³ per atom, 2.42 g/cm³", "Neighbours: Na has 7 O at 2.44 to 2.65 Å. B has 3 O (1 at 1.31 and 2 at 1.43 Å). O1 has 1 B at 1.31 Å and 5 Na (1 at 2.44, 2 at 2.49 and 2 at 2.65 Å). O2 has 2 B at 1.43 Å (124° apart) and 2 Na at 2.50 Å. The shortest Na–B distance is 2.88 Å and Na–Na 3.02 Å.", "Formation energy: −2.520 eV per atom, from bcc Na (space group Im-3m), α-rhombohedral B (space group R-3m) and O₂ molecules.", "Magnetism: no moments survive from a start with parallel spins.", "Band gap (vdW-DF2): 4.06 eV, direct, at Γ."]}, "run_times": {"this_calculation": ["The learned potential PET-MAD, first guess at the structure, which DFT may not use (24 atoms): 12 s on 4 vCPUs (Intel Xeon).", "VASP, vdW-DF2 single point, 2 runs (24 atoms): 54 s (3×3×3 k-mesh, spin-polarised, light settings) and 63 s (80 k-points) on 32 vCPUs.", "The learned potential PET-OMat, finite-difference Hessian to precondition DFT's relaxation (24 atoms): 17 s on 4 vCPUs (Intel Xeon).", "VASP, vdW-DF2 relaxation (24 atoms, 3×3×3 k-mesh, 5 steps): 2.0 min on 32 vCPUs (Intel Xeon).", "VASP, vdW-DF2 single point with band energies (24 atoms, 32 k-points, bands at 51 k-points): 2.2 min on 32 vCPUs (AMD EPYC).", "Together these used 3.3 vCPU-hours."]}}